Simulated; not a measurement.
{"formula": "Sr2Mg12Al7", "space_group": "P-3", "property": "optical response and colour of a metal", "method": {"name": "r²SCAN", "program": "dft", "known_error": "In our tests on 21 metals, its reflectance near 633 nm missed the measured one by 4 percentage points in the median, but by 19 to 28 in copper, TiN and AuAl₂, and in an earlier test by 38 in VN."}, "notes": ["The spectrum is that of independent particles, without local fields or spin–orbit coupling. The free electrons' damping isn't calculated, but taken as 0.1 eV. The transitions between bands are smeared by 0.1 eV, and their lifetimes, which would smooth peaks and dips, are left out.", "A reflectance is a flat surface's at normal incidence, and the colour is that of its mirror reflection in daylight. They and ε are means over polarisations. The film is free-standing and has that mean ε, and the sunlight is AM1.5G. The sphere is far smaller than the wavelength, and a value for a range is a mean over photon energy.", "The lowest plasmon is taken as the first energy at which ε₁ rises through zero with an ε₂ under 2, or under 5 if that zero is sharp. The strongest peak of energy loss can lie far higher. Over 8 eV ε₁ often grazes zero, so the plasmon can be many eV wide, and another zero could have counted. Its energy hasn't been tested against measurement."], "caution": "The crystal's structure or ground state is in some doubt; see the notes after the results.", "values": {"unscreened_plasma_energy_of_free_electrons_eV": 4.71, "least_unscreened_plasma_energy_over_polarisations_eV": 3.9, "polarisation_of_plasmon_and_onset": "along c", "lowest_plasmon_eV": 11.91, "interband_onset_eV": null, "reflectance_percent": {"450 nm": 78, "550 nm": 76, "633 nm": 74, "650 nm": 74}, "permittivity_at_633_nm": {"ε1": -21, "ε2": 32}, "interband_ε2": {"0.5 eV": 53, "0.75 eV": 36, "1 eV": 48, "1.25 eV": 48, "1.5 eV": 48, "2 eV": 30, "3 eV": 9.0, "5 eV": 1.7}, "plasmonic_quality_−ε1/ε2_at_633_nm": 0.66, "colour_CIELAB": {"L*": 90, "a*": 0, "b*": -2, "C*": 2}, "sunlight_absorbed_by_an_opaque_piece_percent": 26, "daylight_through_a_10_nm_film_percent": 14, "width_of_hyperbolic_range_eV": 0.0, "absorption_of_a_small_sphere_in_water_um2_per_um3": {"400 to 700 nm": 8.6, "700 to 1350 nm": 2.7}, "mean_interband_ε2_from_800_to_2500_nm": 46}, "structure": {"cell": {"a": 12.646, "c": 3.412}, "sites": [["Sr", "2d", "1/3", "2/3", 0.2454], ["Mg", "6g", 0.0693, 0.4489, 0.7497], ["Mg", "6g", 0.0816, 0.2454, 0.2561], ["Al", "1a", 0, 0, 0], ["Al", "6g", 0.1312, 0.7126, 0.7464]], "relaxed_in": "r²SCAN", "starting_structure": "a calculated one from the Alexandria database"}, "ground_state": {"method": "r²SCAN", "program": "dft", "energy_above_hull_meV_per_atom": 97, "magnetic_order": "none"}, "notes_on_the_results": {"notes": ["The free electrons' plasma energy is 4.71 eV (3.9 across c and 6.0 along c). The plasmon is given for light polarised along c, where the crystal conducts best. With the transitions between bands, the lowest plasmon lies at 11.91 eV, where that polarisation's ε₁ rises through zero and ε₂, with the free electrons' part, is 0.11.", "Up to 8 eV, the mean ε₂ of the transitions between bands has a local peak of 54 at 1.1 eV. For light polarised along c, the ε₂ of the transitions between bands is already over 1 at 0.3 eV, the lowest energy that is looked at, so no onset is given. A clear window, in which it stays under 1 just above the plasmon, is looked for only where the plasmon lies under 5 eV.", "At 633 nm, depending on the polarisation, it reflects 73% across c and 76% along c, a contrast of 3 points.", "The absorption of a small sphere of it in water has no strong, clear peak between 0.5 and 5 eV, but rises to 178 μm² per μm³ by 5 eV. The sphere's plasmon needs ε₁ near −3.5 and a small ε₂.", "From 0.74 eV to 1.44 eV, ε₁ is negative for one polarisation and positive for another. But to count as hyperbolic it has to be larger in size than ε₂ in both, and no such range is 0.05 eV wide. Within that stretch it comes nearest at 0.96 eV, where ε is 23 + 45i across c and −33 + 50i along c.", "The remaining notes are on the crystal's structure and ground state.", "The crystal's relaxation moved far from the starting structure."]}, "run_times": {"this_property": ["r²SCAN single point with independent-particle optics (21 atoms, 120 k-points, 227 bands, k·p interpolation between the k-points): 3.0 min on 16 vCPUs (Intel Xeon)."]}}